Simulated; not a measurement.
{"formula": "CsLuZnS3", "space_group": "Cmcm", "property": "relaxed structure and formation energy", "method": {"name": "r²SCAN+rVV10", "program": "dft"}, "notes": ["A learned potential took the relaxation's first steps, and DFT finished it. No distortion of lower symmetry was looked for, except any that an order of spins or orbitals brings, so the crystal may be unstable against one.", "The hull is built from a list of measured and predicted phases of these elements, in the same method. Most of those were relaxed by a learned potential and then loosely by DFT, which in a few left the potential's cell as it was.", "A label such as S1 counts that element's sites, in the structure's order.", "Our list of phases has no other structure of this formula, so none was compared.", "The gap in r²SCAN+rVV10 is typically 20 to 30% too narrow, by our tests."], "values": {"formation_energy_eV_per_atom": -1.764, "energy_above_hull_meV_per_atom": 0, "cohesive_energy_eV_per_atom": 4.48, "band_gap_eV": 3.02, "gap_is_direct": false, "least_direct_gap_eV": 3.09, "density_g_per_cm3": 5.04, "volume_Å3_per_atom": 25.79, "magnetic_order": "none", "dimensions_of_bonding": 3, "is_polar": false, "nearest_neighbours_Å": {"Zn–S": 2.29, "Lu–S": 2.69, "Cs–S": 3.49}, "neighbours": {"Cs": "8 S (2 at 3.49, 4 at 3.59 and 2 at 3.69 Å)", "Lu": "6 S at 2.69 Å [LuS₆ octahedron, angles 86 to 94°]", "Zn": "4 S (2 at 2.29 and 2 at 2.41 Å) [ZnS₄ tetrahedron, angles 106 to 122°]", "S1": "2 Zn at 2.41 Å (109° apart), 2 Lu at 2.69 Å and 2 Cs at 3.49 Å", "S2": "1 Zn at 2.29 Å, 2 Lu at 2.69 Å and 3 Cs (2 at 3.59 and 1 at 3.69 Å)"}, "shortest_distances_of_other_pairs_Å": {"Lu–Zn": 3.3, "Cs–Zn": 3.89, "Cs–Cs": 3.92, "Lu–Lu": 3.92, "Zn–Zn": 3.92}, "lowest_mixture_of_other_formulas": [{"formula": "CsLuS2", "space_group": "P6_3/mmc", "share_of_atoms": 0.667, "formation_energy_eV_per_atom": -2.125, "structure_is_from": "the Materials Project"}, {"formula": "ZnS", "space_group": "F-43m", "share_of_atoms": 0.333, "formation_energy_eV_per_atom": -0.973, "structure_is_from": "the Materials Project"}], "energy_above_that_mixture_meV_per_atom": -24}, "structure": {"cell": {"a": 3.92, "b": 15.288, "c": 10.329}, "sites": [["Cs", "4c", 0, 0.2608, 0.25], ["Lu", "4a", 0, 0, 0], ["Zn", "4c", 0, 0.5414, 0.25], ["S", "4c", 0, 0.9499, 0.25], ["S", "8f", 0, 0.3856, 0.556]], "relaxed_in": "r²SCAN+rVV10", "before_relaxation": {"source": "a calculated one, made by putting other elements into a structure from the Materials Project or the Crystallography Open Database and relaxing it with the learned potential PET-OMat", "space_group": "Cmcm", "cell": {"a": 3.982, "b": 15.646, "c": 10.426}, "sites": [["Cs", "4c", 0, 0.26, 0.25], ["Lu", "4a", 0, 0, 0], ["Zn", "4c", 0, 0.5391, 0.25], ["S", "4c", 0, 0.9496, 0.25], ["S", "8f", 0, 0.3886, 0.5564]]}}, "notes_on_the_results": {"notes": ["Through its 6 S, Lu shares edges with 2 Lu and 4 Zn, and corners with 2 Lu (Lu–S–Lu 147°). Through its 4 S, Zn shares edges with 4 Lu, and corners with 2 Zn (Zn–S–Zn 109°). That count leaves out Cs.", "The formation energy is relative to bcc Cs, hcp Lu (ferromagnetic in r²SCAN+rVV10, unlike the real metal; the moments lower that metal by about 25 meV per Lu atom), hcp Zn and orthorhombic S₈.", "The relaxed crystal is itself among the listed phases, one from OQMD.", "No moments survive from a start with parallel spins.", "The band gap is indirect, from Γ to the zone-boundary point k = (0, 1, 0). The least direct gap lies at the zone-boundary point k = (0, 1, 0). Here k is in the reciprocal axes of the conventional cell."], "on_the_method": {"known_error": "On compounds with a large volume per atom in our tests, it missed measured formation enthalpies by 0.06 eV per atom and volumes by 1.7% on average. Its competing phases and elements may have used any of our builds. Put on one zero, their energies agreed within 0.13 meV per atom in nine of ten, but about one magnetic run in fifty ended in another state."}}, "run_times": {"relaxation_and_ground_state": ["r²SCAN+rVV10 single point, 2 runs (12 atoms): 16 s (120 k-points) and 21 s (48 k-points, spin-polarised) on 4 vCPUs (Intel Xeon 6975P-C).", "r²SCAN+rVV10 relaxation (12 atoms, 48 k-points, 6 steps): 30 s on 4 vCPUs (Intel Xeon Platinum 8488C).", "r²SCAN+rVV10 single point with band energies, 2 runs (12 atoms, 48 k-points): 26 s (bands at 18 k-points) and 30 s (bands at 66 k-points) on 4 vCPUs (Intel Xeon).", "Together these used 8.2 vCPU-minutes."]}}